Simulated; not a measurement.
{"formula": "BaPbF6", "space_group": "R-3", "property": "band gap under pressure", "method": {"name": "r²SCAN, from cells of slightly less and more volume with the shape and atoms relaxed, at 0 K", "program": "dft", "known_error": "In our tests of r²SCAN on nine mostly stiff crystals without moments, the gap's dE/d ln V was on average 1.0 eV from the measured one and its dE/dP 7 meV per GPa, though a soft crystal's error per GPa can be many times that."}, "notes": ["The slopes leave out spin–orbit coupling, which can change them.", "The remaining notes are on the crystal's structure and ground state.", "The gap of a halide in r²SCAN is typically 25 to 35% too narrow, by our tests."], "caution": "Some of these results are doubtful; see the notes after them.", "structure": {"cell": {"a": 7.449, "c": 7.517}, "sites": [["Ba", "3a", 0, 0, 0], ["Pb", "3b", 0, 0, 0.5], ["F", "18f", 0.059, 0.2379, 0.6768]], "relaxed_in": "r²SCAN", "starting_structure": "a calculated one from the Materials Cloud three-dimensional crystals database, as copied in the data set Massive Atomic Diversity"}, "values": {"gap_slope_with_pressure_meV_per_GPa": -14.3, "gap_slope_with_log_volume_eV": 0.61, "least_direct_gap_slope_with_log_volume_eV": 1.04, "hydrostatic_bulk_modulus_GPa": 42.5}, "ground_state": {"method": "r²SCAN", "program": "dft", "energy_above_hull_meV_per_atom": 0, "band_gap_eV": 4.04, "band_gap_with_spin_orbit_eV": 4.06, "magnetic_order": "none"}, "notes_on_the_results": {"notes": ["With 2% less and more volume (steps of 0.02 in ln V), and the shape and atoms relaxed, the pressure changes by +0.90 and −0.81 GPa, which is a bulk modulus of 42.5 GPa. Each 1% of volume changes a by 0.36% and c by 0.28%.", "The r²SCAN gap changes by −12 meV when squeezed and by +12 meV when stretched, so dE/d ln V is 0.61 eV and dE/dP is −14.3 meV per GPa.", "The least direct gap changes by −21 meV when squeezed and by +20 meV when stretched, so its dE/d ln V is 1.04 eV and its dE/dP is −24.4 meV per GPa.", "A slope of under 1 eV in the volume is within the method's error, so even its sign is unsure."]}, "run_times": {"this_property": ["r²SCAN relaxation in a fixed cell, 5 runs (8 atoms, 320 k-points): from 5 s (1 step) to 10 s (4 steps) on 16 vCPUs (AMD EPYC), summing to 39 s.", "r²SCAN single point with band energies, 3 runs (8 atoms, 81 k-points, bands at 34 k-points): 8 to 9 s each on 4 vCPUs (AMD EPYC), summing to 26 s.", "Together these used 12 vCPU-minutes."]}}